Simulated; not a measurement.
{"formula": "ZnPdGaO4", "space_group": "C2/m", "property": "electric field gradients and quadrupole couplings", "method": {"name": "r²SCAN", "program": "dft", "known_error": "In our tests on 74 crystals, none a known magnet or with a U, 83 quadrupole couplings lay typically 10% from the measured ones, but small ones can be far off, and in four salts with nearly degenerate d orbitals Fe's Mössbauer splittings were mostly 1.6 to 3 times too large."}, "notes": ["The gradients are for atoms at rest. Vzz is the tensor's principal value of largest size. A coupling is the size of eQVzz/h, for the isotope's tabulated quadrupole moment Q (Stone, IAEA, INDC(NDS)-0833, 2021). A site's number counts its element's sites in the structure's order.", "The gradients are those of the magnetic state, whose order, uneven filling of the orbitals or slight distortion can give a site a gradient or an asymmetry that the structure's symmetry forbids. Where it makes a site's atoms differ, the largest is given. An NQR line leaves out the hyperfine field of that order, which would split it.", "The remaining notes are on the crystal's structure and ground state.", "Without a U, r²SCAN can turn an insulating oxide or halide with moments into a metal.", "r²SCAN can give a metal moments that are too large, or that the real one lacks, and can choose the wrong order."], "caution": "Some of these results are doubtful; see the notes after them.", "values": {"sites": {"Zn": {"Vzz_1e21_V_per_m2": -2.28, "asymmetry": 0.69, "isotope": "67Zn", "quadrupole_coupling_size_MHz": 6.72, "highest_NQR_line_MHz": 1.87}, "Pd": {"Vzz_1e21_V_per_m2": null}, "Ga1": {"Vzz_1e21_V_per_m2": -1.97, "asymmetry": 0.61, "Vzz_axis": "at 28° to its shortest bond (to O)", "isotope": "69Ga", "quadrupole_coupling_size_MHz": 8.13, "highest_NQR_line_MHz": 4.31}, "Ga2": {"Vzz_1e21_V_per_m2": -7.61, "asymmetry": 0.29, "Vzz_axis": "towards a neighbouring O", "isotope": "69Ga", "quadrupole_coupling_size_MHz": 31.5, "highest_NQR_line_MHz": 16.0}, "O1": {"Vzz_1e21_V_per_m2": 2.69, "asymmetry": 0.74, "isotope": "17O", "quadrupole_coupling_size_MHz": 1.66, "highest_NQR_line_MHz": 0.46}, "O2": {"Vzz_1e21_V_per_m2": -3.15, "asymmetry": 0.03, "isotope": "17O", "quadrupole_coupling_size_MHz": 1.95, "highest_NQR_line_MHz": 0.585}, "O3": {"Vzz_1e21_V_per_m2": 4.78, "asymmetry": 0.65, "isotope": "17O", "quadrupole_coupling_size_MHz": 2.96, "highest_NQR_line_MHz": 0.83}}}, "structure": {"cell": {"a": 10.256, "b": 6.074, "c": 6.03, "beta": 125.04}, "sites": [["Zn", "4i", 0.3789, 0, 0.6223], ["Pd", "4e", 0.25, 0.25, 0], ["Ga", "2a", 0, 0, 0], ["Ga", "2c", 0, 0, 0.5], ["O", "4i", 0.2276, 0, 0.7138], ["O", "4i", 0.236, 0, 0.2144], ["O", "8j", 0.0091, 0.2236, 0.7611]], "relaxed_in": "r²SCAN", "starting_structure": "a calculated one from the Alexandria database"}, "ground_state": {"method": "r²SCAN", "program": "dft", "energy_above_hull_meV_per_atom": 84, "magnetic_order": "antiferromagnetic"}, "notes_on_the_results": {"notes": ["In 10²¹ V/m², Vzz comes out as −12.9 (asymmetry 0.33) at Pd. That isn't given as a value, since it's what is left of large parts that cancel, on which our codes have disagreed.", "By Löwdin's projections, Ga1's p orbital along the axis of Vzz holds 0.45 electrons, and the two across it 0.43 each on average; Ga2's p orbital along the axis of Vzz holds 0.46 electrons, and the two across it 0.44 each on average. These counts move charge from anions to cations, so they compare only between sites with like neighbours, and to about 0.03 electron. In our tests an imbalance of under 0.2 electron followed the gradient poorly.", "At Zn, O1, O2 and O3, a coarser mesh of k-points may change the gradient by up to a quarter, or by 0.04 × 10²¹ V/m² where it is small.", "The remaining notes are on the crystal's structure and ground state.", "The crystal's relaxation began in space group Imma with 14 atoms in the primitive cell, and didn't keep that symmetry."]}, "run_times": {"this_property": ["r²SCAN single point with electric field gradients, 2 runs (28 atoms, spin-polarised): 57 s (196 k-points) and 98 s (375 k-points) on 16 vCPUs (AMD EPYC).", "r²SCAN single point (28 atoms, 288 k-points, spin-polarised): 1.8 min on 16 vCPUs (AMD EPYC).", "Together these used 71 vCPU-minutes."]}}